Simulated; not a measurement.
{"step": "MoO2Cl2* + Si* → MoO2Cl* + SiCl*", "covered_by": "Si*, 21 in the cell, or 16.9 a nm²", "face": "tetragonal MoSi₂(112)", "about": "Part of a network of reactions for the thermal atomic layer deposition of MoSi2 on itself. The slab was cut from the crystal at rev-vdW-DF2's lattice (a = 3.215, c = 7.867 Å), and is 8.3 Å thick, with its lowest 57% of atoms held and Si outermost. In rev-vdW-DF2 it had the lowest surface energy of 19 endings of 9 low-index faces that aren't polar, each in its smallest cell, at chemical potentials midway between those of the film's equilibria with its two neighbouring solids. In rev-vdW-DF2's tests of this slab with Cl, CO and an adatom, a finer k-mesh than the energies' moved an energy of adsorption by up to 0.02 eV (1.8%), a wider cell (where the site was the same) by 0.03 eV (2.3%), and more held layers by 0.09 eV (7.4%), where the percentages are of those energies' mean size. Its outer atoms shift off their symmetric places, in patterns that lie within 0.02 eV a cell of one another. The film is taken to be this form of the crystal, though it may grow in another, or be amorphous.", "method": "Plane-wave PAW DFT in our DFT code. rev-vdW-DF2 made the structures and vibrations, from starts that learned potentials proposed, and r²SCAN+rVV10, optB88-vdW and RPBE are single points on those structures. optB88-vdW is close kin to rev-vdW-DF2, so their agreement shows little. RPBE has no dispersion, so it binds large fragments too weakly, to the slab and to each other. A star marks what is adsorbed. Energies are electronic, with no zero-point energy unless they say so. PET-MAD ran with D3 dispersion. The slab is Mo24Si60, with its lowest 48 atoms held, in a cell of 1.24 nm² by 27.5 Å, with a dipole correction. Its k-mesh is 2×2 shifted for structures and 3×3 for energies, which are extrapolated from a Gaussian smearing of 0.2 eV. Each energy had a search for lower electronic states. rev-vdW-DF2's also tested for a magnet, and the other methods have spin only where it found one. In a bond or a structure the slab's atoms are marked (s) and the layer's (l), and z is from the slab's highest atom under the layer alone. Atoms count as bonded within 1.22 times the sum of their covalent radii plus 0.1 Å, and hollows of different stacking aren't told apart. Wavenumbers are with the slab held still, so by the reduced mass the stretch of a bond to one of its atoms is too low, by up to about half where that atom is much the lighter. The layer is held still too, so the stretch of a heavy atom's bond to one of its light atoms can be several times too low. The layer serves as the surface. Its atoms stay near their places in the lowest arrangement found in which all touch the slab, and none of the slab's moves by over about 1.8 Å. Each energy is taken against that layer alone. Whatever the equation names is added to the whole layer. Whether such a layer would form, or last at a process's temperature, isn't tested here. Each reactant and product is at its lowest found, in a cell of its own with the whole layer.", "the_layer_alone_in_rev-vdW-DF2": {"copies_by_their_bonds": {"Si to 1 Si": 10, "Si to 1 Mo and 2 Si": 5, "Si to 1 Mo and 3 Si": 2, "no bond to the slab": 2, "Si to 1 Mo and 1 Si": 1, "Si to 1 Mo and 4 Si": 1}, "contacts_of_bonding_length_between_copies": {"Si–Si": 33}, "it_rebuilds_the_face": "It moves atoms of the slab by up to about 1.6 Å."}, "search": "The learned potential PET-MAD began 18 scans and 40 guesses with the bonds half made, and refined the lowest. DFT tried 2 of its lowest paths, and a lower one may exist. Moves between sites are taken to be faster than the step.", "known_errors": ["Against 15 barriers of small molecules on Ru, Rh, Ir and NiAl, derived from measurements (three are those of functionals that match molecular beams, one of them RPBE), the mean absolute error was 0.41 eV (46% of the mean size) in rev-vdW-DF2, 0.50 (55%) in r²SCAN+rVV10, 0.35 (39%) in optB88-vdW and 0.16 (18%) in RPBE. On average rev-vdW-DF2 put the 7 from the gas 0.56 eV (77%) too low, the 5 splittings on the surface 0.29 eV (31%) too low and the 3 recombinations 0.28 eV (22%) too high. In rev-vdW-DF2, 29 differences between them of over 0.2 eV (0.87 on average) were 58% off, and 86% had the right sign. So rev-vdW-DF2 missed our pass mark (0.2 eV and 25%, with differences under 50% off and 85% right in sign). RPBE met it. Trends between faces are barely tested. No measured case had a halogen, a precursor or a large ligand, or was on Mo or a silicide.", "In all 26 whole reactions that were checked against tabulated enthalpies (of metal halides, carbonyls and RuO₄), all four methods put the way from the gaseous precursor to the film too far uphill, by a mean 1.6 to 1.9 eV a molecule (47% to 57% of the mean size). Their spread doesn't show this error, and how it's shared among the steps is unknown.", "That check is of clean faces. Among spectators only two values were checked, water's binding among O on Ru and CO's barrier to burning among O on Rh (with 0.44 of a layer, against the measured 0.5), and the mean absolute error was 0.18 eV (20% of the mean size) in rev-vdW-DF2, 0.33 (37%) in r²SCAN+rVV10, 0.18 (21%) in optB88-vdW and 0.27 (30%) in RPBE. These are too few for a pass.", "A lower arrangement may exist. A fragment that is no step's reactant has seldom had such a start.", "Of 161 random states and tops on covered faces, a search twice as long from another seed found one lower by over 0.1 eV for 29 (18%), by 1.12 eV at most, and only a higher one for 25. It found one for 1 of the 2 that had none.", "In 14 random cases with no spin in the narrower cells, VASP's r²SCAN+rVV10 gave the saddles' heights over their two ends within 0.008 eV of this program's on average (1.0% of their mean size), and 0.04 eV at worst."], "outcome": "The top is a saddle that was converged on DFT's forces, with a negative curvature along its mode. DFT relaxations from its two sides gave the structures before and after it. Those could stop at 0.05 eV/Å, so either may be a shelf and no true minimum. It's the highest point of a path of several stages, not all of which DFT followed.", "top_above_the_reactants_eV": {"covered": {"rev-vdW-DF2": 0.18, "r²SCAN+rVV10": 0.04, "optB88-vdW": 0.28, "RPBE": 0.77, "range": "0.73 eV, 230% of their mean size (0.24 eV without RPBE)"}, "clean": {"rev-vdW-DF2": 0.66, "r²SCAN+rVV10": 0.57, "optB88-vdW": 0.65, "RPBE": 0.55}}, "rates": {"about": "By transition-state theory, at kT/h over the highest in free energy of the top and the two sides, with no tunnelling, diffusion or count of equivalent paths. Where two fragments meet, a constant is per site, and is to be multiplied by both coverages. The adsorbate's atoms vibrate harmonically on a rigid slab, with imaginary modes and those under 50 cm⁻¹ raised to that, which understates the entropy of what is loosely bound. They leave out the layer's own vibrations and the entropy of its arrangements. The products apart have no energy here, so no rise to them is counted.", "°C": [200, 300, 400], "forward": {"rev-vdW-DF2_zero_point_change_to_the_top_eV": -0.01, "rev-vdW-DF2_prefactor_over_the_top_at_300_°C_per_s": "5.0e+11", "log10_rate_constant_per_s": {"rev-vdW-DF2": [10.0, 10.3, 10.5], "r²SCAN+rVV10": [11.4, 11.5, 11.5], "optB88-vdW": [8.9, 9.4, 9.7], "RPBE": [3.7, 5.1, 6.1], "range": [7.7, 6.4, 5.4], "range_without_RPBE": [2.5, 2.1, 1.8]}}}, "in_rev-vdW-DF2": {"apart": {"MoO2Cl2*": "Mo to 1 Si; O to 1 Si", "Si*": "Si to 3 Si"}, "along_the_path": {"before": {"eV_against_the_top_on_the_structures_mesh": -0.17, "parting_Mo1–Cl2_Å": 2.41, "forming_Cl2–Si6_Å": 4.05, "bonded": "Mo to 4 Si; O to 2 Si (×2); Si to 3 Si"}, "top": {"eV_against_the_top_on_the_structures_mesh": 0.0, "parting_Mo1–Cl2_Å": 2.4, "forming_Cl2–Si6_Å": 3.62, "bonded": "Mo to 5 Si; O to 2 Si (×2); Si to 2 Si"}, "after": {"eV_against_the_top_on_the_structures_mesh": -0.25, "parting_Mo1–Cl2_Å": 2.54, "forming_Cl2–Si6_Å": 2.46, "bonded": "Mo to 5 Si; O to 2 Si (×2); Si to 2 Si"}}, "at_the_top": {"bonds_to_the_slab_Å": {"Mo1–Si(l)": [2.53, 2.6, 2.61, 3.16, 3.19], "O4–Si(l)": [1.74, 1.76], "O5–Si(l)": [1.73, 1.79], "Si6–Si(l)": [2.34, 2.35]}, "own_bonds_Å": {"Mo1–Cl2": 2.4, "Mo1–Cl3": 2.35, "Mo1–O4": 2.27, "Mo1–O5": 2.29}, "bader_charge_e": -2.81, "bader_charges_e": {"Mo1": 1.08, "Cl2": -0.55, "Cl3": -0.52, "O4": -1.57, "O5": -1.57, "Si6": 0.33}, "work_function_eV": {"the_layer_alone": 4.62, "with_it": 4.89}, "moment_of_the_cell_μB": 0.62, "wavenumbers_cm-1": "47i 58 84 98 108 135 138 195 259 273 281 300 302 329 441 463 555 582", "structure_Å": "Mo1 0.00 0.00 2.81; Cl2 -1.52 1.39 4.06; Cl3 -0.35 -1.88 4.18; O4 2.01 -1.00 2.51; O5 1.26 1.91 2.85; Si6 -0.50 4.83 3.57; Si(l) -0.07 -0.98 0.48; Si(l) 0.12 3.08 2.12; Si(l) -1.08 1.41 0.91; Si(l) -2.18 -1.16 1.97; Si(l) 1.69 -2.27 1.34; Si(l) 3.52 -0.23 2.16; Si(l) 2.64 1.87 1.79; Si(l) -2.15 5.25 1.98"}}, "notes": ["The equation's Si* is a further atom on the whole layer, which is often bound more weakly than the layer's own, and its coverage isn't the layer's. Handing the same piece to the layer's own atoms is another step, the plain splitting."], "doubts": ["Some of these results are doubtful; see the notes after them."], "notes_on_the_results": {"doubts": ["MoO2Cl2* moves distant atoms of the slab or the layer by up to 1.16 Å, so its energy may include a change of the face itself.", "In rev-vdW-DF2 1 of 5 starts of MoO2Cl2* on the clean face didn't stay as they were. The lowest of those became MoOCl2* + O*, 0.07 eV below the given state, which may be short-lived.", "Si* moves distant atoms of the slab or the layer by up to 0.55 Å, so its energy may include a change of the face itself.", "The top moves distant atoms of the slab or the layer by up to 0.54 Å, so its energy may include a change of the face itself.", "The clean face's top moves an atom of the slab by 0.85 Å, so it doesn't simply lie on the face as that was cut.", "Past the top the new bond has formed, but the products are still joined. DFT didn't follow the rest of the way, so the barrier may be too low."]}, "run_times": ["a search for a fragment's layers with the learned potential PET-MAD (113 atoms): 2,237 s on 16 vCPUs (AMD EPYC).", "anneals by molecular dynamics, and relaxations with a learned potential, and not DFT (105 atoms): 147 s on one shared H100.", "relaxations with a learned potential, and not DFT (105 atoms): 1 s on one shared H100.", "rev-vdW-DF2 relaxation of a slab in our DFT code, 5 runs (105 atoms): 83 to 155 s each on 16 vCPUs (AMD EPYC).", "rev-vdW-DF2 single point on a slab in our DFT code, with a search for lower electronic states, 5 runs (105 atoms): 18 to 275 s each on 16 vCPUs (AMD EPYC, Intel Xeon).", "a search for a fragment's poses with the learned potential PET-MAD (110 atoms): 1,194 s on 16 vCPUs (Intel Xeon).", "a search for a step's saddles with the learned potential PET-MAD (111 atoms): 2,510 s on 16 vCPUs (Intel Xeon).", "rev-vdW-DF2 search for a saddle and its ends in our DFT code, with the learned potential PET-MAD choosing the steps (111 atoms): 2,965 s on 16 vCPUs (Intel Xeon).", "r²SCAN+rVV10 single point on a slab in our DFT code, with a search for lower electronic states, 2 runs (105 atoms): 304 to 326 s each on 16 vCPUs (Intel Xeon).", "optB88-vdW single point on a slab in our DFT code, with a search for lower electronic states, 2 runs (105 atoms): 37 to 95 s each on 16 vCPUs (AMD EPYC, Intel Xeon).", "RPBE single point on a slab in our DFT code, with a search for lower electronic states, 2 runs (105 atoms): 45 to 51 s each on 16 vCPUs (AMD EPYC, Intel Xeon).", "rev-vdW-DF2 single point on a slab in our DFT code, with a search for lower electronic states (111 atoms): 428 s on 32 vCPUs (Intel Xeon).", "r²SCAN+rVV10 single point on a slab in our DFT code, with a search for lower electronic states (111 atoms): 670 s on 32 vCPUs (Intel Xeon).", "optB88-vdW single point on a slab in our DFT code, with a search for lower electronic states (111 atoms): 130 s on 32 vCPUs (AMD EPYC).", "RPBE single point on a slab in our DFT code, with a search for lower electronic states (111 atoms): 193 s on 32 vCPUs (Intel Xeon).", "rev-vdW-DF2 force constants of an adsorbate by finite differences in our DFT code (111 atoms): 889 s on 16 vCPUs (AMD EPYC)."]}